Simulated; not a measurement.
{"formula": "Gd2ZnTiO6", "space_group": "P2_1/c", "property": "lattice thermal conductivity", "of": {"temperature_K": 600}, "method": {"name": "the phonons' Boltzmann equation with three-phonon, four-phonon and isotope scattering but none by spins, and wave-like tunnelling between branches, on forces from r²SCAN", "program": "The DFT code, phono3py 4.13 and FourPhonon 1.3, with our own scripts for the force constants", "known_error": "In our test of r²SCAN near 300 K on 7 crystals with such strongly damped phonons, it was typically a factor of 1.4 from the measured value, and mostly too low. None of those was a metal or a magnet, or held hydrogen."}, "notes": ["The crystal is taken as perfectly ordered, and any mixing of its elements on one kind of site, as in a solid solution, would usually lower the conductivity, and greatly if their masses differ widely.", "The conductivity is a mean over directions, for the perfect lattice as it is at 0 K, whether or not that survives to this temperature.", "The force constants were fitted to the forces in 70 randomly displaced supercells, with Born charges found by perturbation theory with PBEsol, on the crystal as relaxed in that.", "The forces are those of the antiferromagnetic state that was calculated, at 0 K. Heat that the spins carry is left out, and so is their scattering of phonons. That scattering would lower the lattice's part, above all where the spins are disordered. In our test at 300 K, MnF₂, MnO and MnTe, and NiO and Fe₂O₃ with a U, came out at 0.7 to 1.4 times their measured conductivities, but Cr₂O₃ at 3.4 times.", "The strongest bonds set the cubic forces' share, which says little of a loosely held atom.", "The carriers' medians are weighted by the heat that each mode carries, and that of the free path needn't be the product of the other two. These medians follow whichever modes still carry the heat, so more scattering can raise them.", "Branches are counted from the lowest at each wavevector.", "The phonons' mesh has 315 wavevectors, and a listed mode's share of the heat is that of all its equivalent wavevectors together. The modes nearest Γ also stand for the longer waves that the mesh misses, so their shares, and those of the lowest frequencies, depend on the mesh. The four-phonon rates are sampled at random, so the lifetime and share of a mode that is scattered mostly that way can be far off.", "Tunnelling between branches is in the conductivity, and is left out of the shares of the heat and of the medians.", "The heat capacity and the diffusivity too are the vibrations' alone.", "Wavevectors q are in the reciprocal axes of the conventional cell.", "The remaining notes are on the crystal's structure and ground state.", "In a wide-gap oxide of Ti, V, Nb, Ta, Mo or W, the gap in r²SCAN is typically 0 to 15% below the measured edge of absorption, by our tests.", "r²SCAN can choose the wrong magnetic order, or give one to a crystal that really has none."], "caution": "Some of these results are doubtful; see the notes after them.", "values": {"conductivity_W_per_m_K": 2.1, "conductivity_by_axis_W_per_m_K": {"a": 2.1, "b": 1.9, "c": 2.1}, "principal_conductivities_W_per_m_K": [1.9, 2.1, 2.2], "isotopically_pure_conductivity_W_per_m_K": 2.1, "conductivity_in_100_nm_grains_W_per_m_K": 1.8, "conductivity_by_axis_within_one_100_nm_grain_W_per_m_K": {"a": 1.8, "b": 1.7, "c": 1.8}, "frequency_below_which_heat_is_carried_in_100_nm_grains_cm-1": {"50%": 60, "90%": 248}, "percent_of_heat_by_the_lowest_three_branches_in_100_nm_grains": 67, "lattice_thermal_diffusivity_mm2_per_s": 0.62, "isochoric_heat_capacity_MJ_per_m3_K": 3.35, "heat_carriers": {"median_free_path_nm": 16, "median_speed_km_per_s": 2.7, "median_lifetime_ps": 4.7, "percent_of_heat_capacity_that_carries_half_the_heat": 0.39}, "frequency_below_which_heat_is_carried_cm-1": {"50%": 52, "90%": 198}, "percent_of_heat_by_frequency_cm-1": {"0 to 50": 42, "50 to 100": 36, "100 to 150": 6, "150 to 200": 5, "200 to 250": 2, "250 to 300": 1, "300 to 350": 1, "350 to 400": 1, "over 400": 4}, "percent_of_heat_by_branch": {"1": 21, "2": 27, "3": 25, "4": 2, "5": 1, "6": 1, "7 to 60": 22}, "modes_that_carry_the_most_heat": [{"branch": 3, "at": "q = (1/9, 0, −1/5)", "equivalent_wavevectors": 2, "frequency_cm-1": 48, "speed_km_per_s": 5.7, "lifetime_ps": 11, "percent_of_heat": 5.1}, {"branch": 3, "at": "q = (1/9, 0, 0)", "equivalent_wavevectors": 2, "frequency_cm-1": 52, "speed_km_per_s": 5.8, "lifetime_ps": 9.6, "percent_of_heat": 4.7}, {"branch": 3, "at": "q = (0, 1/7, 0)", "equivalent_wavevectors": 2, "frequency_cm-1": 49, "speed_km_per_s": 5.4, "lifetime_ps": 7.8, "percent_of_heat": 3.8}, {"branch": 2, "at": "q = (0, 1/7, 0)", "equivalent_wavevectors": 2, "frequency_cm-1": 32, "speed_km_per_s": 3.6, "lifetime_ps": 18, "percent_of_heat": 3.8}, {"branch": 2, "at": "q = (0, 0, 1/5)", "equivalent_wavevectors": 2, "frequency_cm-1": 33, "speed_km_per_s": 3.7, "lifetime_ps": 17, "percent_of_heat": 3.3}, {"branch": 1, "at": "q = (0, 0, 1/5)", "equivalent_wavevectors": 2, "frequency_cm-1": 28, "speed_km_per_s": 3.1, "lifetime_ps": 18, "percent_of_heat": 2.7}, {"branch": 2, "at": "q = (1/9, 1/7, −1/5)", "equivalent_wavevectors": 4, "frequency_cm-1": 38, "speed_km_per_s": 3.1, "lifetime_ps": 10, "percent_of_heat": 2.5}, {"branch": 3, "at": "q = (0, 1/7, 1/5)", "equivalent_wavevectors": 4, "frequency_cm-1": 74, "speed_km_per_s": 4.8, "lifetime_ps": 3.9, "percent_of_heat": 2.4}], "heat_capacity_weighted_anharmonic_linewidth_percent_of_frequency": 7.8, "cubic_forces_at_classical_thermal_displacements_percent_of_harmonic": 21, "four_phonon_percent_of_heat_carrying_phonons_scattering": 15, "tunnelling_percent_of_conductivity": 34}, "structure": {"cell": {"a": 5.356, "b": 5.66, "c": 9.328, "beta": 124.57}, "sites": [["Gd", "4e", 0.2311, 0.0666, 0.7484], ["Zn", "2a", 0, 0, 0], ["Ti", "2d", 0.5, 0, 0.5], ["O", "4e", 0.1508, 0.1862, 0.4472], ["O", "4e", 0.2581, 0.7074, 0.4414], ["O", "4e", 0.3662, 0.0382, 0.2576]], "relaxed_in": "r²SCAN", "starting_structure": "a calculated one from the Materials Project"}, "ground_state": {"method": "r²SCAN", "program": "dft", "energy_above_hull_meV_per_atom": 18, "magnetic_order": "antiferromagnetic"}, "notes_on_the_results": {"notes": ["The direction of the lowest principal value lies along b.", "The conductivity would be 12% higher without four-phonon scattering, and unchanged in the relaxation-time approximation.", "Our own correction for the longest sound waves, which phono3py's mesh samples poorly, gives 13% of the conductivity.", "The grains' walls are taken to scatter every phonon. The conductivity in grains includes 0.72 W/(m K) of tunnelling, which was calculated again with the walls' scattering added to the modes' widths. The values by axis within one grain include tunnelling.", "Tunnelling isn't calculated again for the mean values without four-phonon scattering and with one isotope of each element, but is held at 0.72 W/(m K).", "By the fitted force constants, the lowest optical mode at Γ is 81 cm⁻¹, with 82% of its kinetic energy on Gd; and the lowest mode of the waves that double the cell, at q = (0, 0, 1/2), is 64 cm⁻¹, moving the atoms mostly along a, with 69% of its kinetic energy on Gd and 14% on O. A mode can be low because its atoms are heavy, so these shares needn't show which atom is held most loosely.", "At 600 K its phonons are strongly damped. Heat then also shifts their frequencies, which is left out, and can change the value by a third or more.", "A separate calculation of its harmonic spectrum, by frozen waves, found no imaginary mode at its own wavevectors."]}, "run_times": {"this_property": ["Drawing of randomly displaced supercells: 2 s on 4 vCPUs (Intel Xeon).", "r²SCAN single point, 70 runs (spin-polarised): from 17 s (80 atoms, 4 k-points) to 81 s (100 atoms, 6 k-points) on 16 vCPUs (AMD EPYC), summing to 49 min.", "r²SCAN single point, 2 runs (60 atoms, 2×2×2 k-mesh, spin-polarised): 56 to 61 s each on 4 vCPUs.", "r²SCAN single point, 2 runs (spin-polarised): 4 s (60 atoms, 12 k-points) and 5 s (100 atoms, 6 k-points) on one H100 GPU.", "PBEsol single point (20 atoms, 36 k-points, spin-polarised): 16 s on 4 vCPUs (Intel Xeon 6975P-C).", "PBEsol single point (20 atoms, 168 k-points, spin-polarised): 31 s on 16 vCPUs (AMD EPYC).", "PBEsol relaxation (20 atoms, 36 k-points, spin-polarised, 6 steps): 19 s on 16 vCPUs (AMD EPYC).", "PBEsol single point with band energies (20 atoms, 168 k-points, bands at 97 k-points, spin-polarised): 48 s on 16 vCPUs (AMD EPYC).", "PBEsol single point with band energies (20 atoms, 168 k-points, bands at 56 k-points, spin-polarised): 1.8 min on 4 vCPUs (Intel Xeon Platinum 8488C).", "PBEsol DFPT permittivity and Born charges with their ground state (20 atoms, 72 k-points, spin-polarised): 5.1 min on 16 vCPUs (AMD EPYC).", "phono3py and FourPhonon, phonon Boltzmann transport with three-phonon scattering and randomly sampled four-phonon processes, after a fit of force constants to given forces (20 atoms, 315 three-phonon q-points): 5.4 min on 16 vCPUs (AMD EPYC).", "Together these used 17 vCPU-hours and 9 s of an H100."]}}